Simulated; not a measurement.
{"formula": "LaPtBi", "space_group": "F-43m", "property": "optical response and colour of a metal", "method": {"name": "r²SCAN+rVV10", "program": "dft", "known_error": "In our tests on 21 metals, its reflectance near 633 nm missed the measured one by 4 percentage points in the median, but by 19 to 28 in copper, TiN and AuAl₂, and in an earlier test by 38 in VN."}, "notes": ["The spectrum is that of independent particles, without local fields or spin–orbit coupling. The free electrons' damping isn't calculated, but taken as 0.1 eV. The transitions between bands are smeared by 0.1 eV, and their lifetimes, which would smooth peaks and dips, are left out.", "A reflectance is a flat surface's at normal incidence, and the colour is that of its mirror reflection in daylight. They and ε are means over polarisations. The film is free-standing and has that mean ε, and the sunlight is AM1.5G. The sphere is far smaller than the wavelength, and a value for a range is a mean over photon energy. The dip is the lowest clear local minimum from 390 to 750 nm, and its place is only rough.", "r²SCAN+rVV10 misplaces the f levels of La, so the transitions from or to them are unreliable."], "caution": "Some of these results are doubtful; see the notes after them.", "values": {"unscreened_plasma_energy_of_free_electrons_eV": null, "lowest_plasmon_eV": null, "interband_onset_eV": null, "reflectance_percent": {"450 nm": 28, "550 nm": 55, "633 nm": 59, "650 nm": 58}, "permittivity_at_633_nm": {"ε1": 4.0, "ε2": 31}, "dip_in_reflectance": {"wavelength_nm": 450, "reflectance_percent": 28}, "interband_ε2": {"0.5 eV": 7.7, "0.75 eV": 9.1, "1 eV": 10, "1.25 eV": 12, "1.5 eV": 19, "2 eV": 29, "3 eV": 7.2, "5 eV": 12}, "colour_CIELAB": {"L*": 79, "a*": -6, "b*": 26, "C*": 27}, "sunlight_absorbed_by_an_opaque_piece_percent": 51, "daylight_through_a_10_nm_film_percent": 24, "absorption_of_a_small_sphere_in_water_um2_per_um3": {"400 to 700 nm": 16, "700 to 1350 nm": 2.0}, "mean_interband_ε2_from_800_to_2500_nm": 11}, "structure": {"cell": {"a": 6.903}, "sites": [["La", "4a", 0, 0, 0], ["Pt", "4c", 0.25, 0.25, 0.25], ["Bi", "4b", 0.5, 0.5, 0.5]], "relaxed_in": "r²SCAN+rVV10", "starting_structure": "a calculated one from the Materials Project"}, "ground_state": {"method": "r²SCAN+rVV10", "program": "dft", "energy_above_hull_meV_per_atom": 0, "magnetic_order": "none"}, "notes_on_the_results": {"notes": ["In this method it is a semimetal, whose few free carriers depend on how the Fermi level is smeared. Their plasma energy comes out about 0.3 eV, which is too rough to count as a value, and the plasmon gets none either.", "Up to 8 eV, the mean ε₂ of the transitions between bands has local peaks of 34 at 1.8 eV, 22 at 4.2 eV and 7.4 at 6.6 eV. It is already over 1 at 0.3 eV, the lowest energy that is looked at, so no onset is given.", "Between 0.5 and 5 eV, a small sphere of it in water absorbs with its most prominent peak at 2.60 eV, where its cross-section for each volume is 33 μm² per μm³ and ε is −0.58 + 7.3i. By 5 eV that cross-section has risen further, to 43. The sphere's plasmon needs ε₁ near −3.5 and a small ε₂.", "The remaining notes are on the crystal's structure and ground state.", "The ground state's bands, in r²SCAN+rVV10, touch or overlap only slightly, and that functional can close a real gap."]}, "run_times": {"this_property": ["r²SCAN+rVV10 single point with independent-particle optics (3 atoms, 9×9×9 k-mesh, 41 empty bands, k·p interpolation between the k-points): 8.7 min on 4 vCPUs (AMD EPYC)."]}}